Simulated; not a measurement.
{"formula": "IrPd5Zn6", "space_group": "Cmmm", "property": "electric field gradients and quadrupole couplings", "method": {"name": "r²SCAN", "program": "our DFT code", "known_error": "These runs use's own PAW data, which differ from the ground state's."}, "notes": ["The gradients are for atoms at rest. Vzz is the tensor's principal value of largest size. A coupling is the size of eQVzz/h, for the isotope's tabulated quadrupole moment Q (Stone, IAEA, INDC(NDS)-0833, 2021). A site's number counts its element's sites in the structure's order.", "Spin–orbit coupling is left out, which can move the gradients at and beside Ir. In our tests it moved some heavy elements' by next to nothing, and Bi's in Bi₂Se₃ by over half."], "caution": "Some of these results are doubtful; see the notes after them.", "structure": {"cell": {"a": 4.296, "b": 12.892, "c": 5.988}, "sites": [["Ir", "2a", 0, 0, 0], ["Pd", "2d", 0, 0, 0.5], ["Pd", "4i", 0, 0.3321, 0], ["Pd", "4j", 0, 0.3308, 0.5], ["Zn", "4l", 0, 0.5, 0.2471], ["Zn", "8n", 0, 0.1646, 0.2483]], "relaxed_in": "r²SCAN", "starting_structure": "a calculated one from the Alexandria database"}, "values": {"sites": {"Ir": {"Vzz_1e21_V_per_m2": -3.41, "asymmetry": 0.29, "Vzz_axis": "along c", "isotope": "191Ir", "quadrupole_coupling_size_MHz": 67.3, "highest_NQR_line_MHz": 34.1}, "Pd1": {"Vzz_1e21_V_per_m2": -4.03, "asymmetry": 0.17, "isotope": "105Pd", "quadrupole_coupling_size_MHz": 64.3, "highest_NQR_line_MHz": 19.2}, "Pd2": {"Vzz_1e21_V_per_m2": 1.04, "asymmetry": 0.39, "isotope": "105Pd", "quadrupole_coupling_size_MHz": 16.5, "highest_NQR_line_MHz": 4.82}, "Pd3": {"Vzz_1e21_V_per_m2": 0.6, "asymmetry": 0.49, "isotope": "105Pd", "quadrupole_coupling_size_MHz": 9.65, "highest_NQR_line_MHz": 2.77}, "Zn1": {"Vzz_1e21_V_per_m2": -2.49, "asymmetry": 0.73, "isotope": "67Zn", "quadrupole_coupling_size_MHz": 7.36, "highest_NQR_line_MHz": 2.03}, "Zn2": {"Vzz_1e21_V_per_m2": -2.09, "asymmetry": 0.06, "isotope": "67Zn", "quadrupole_coupling_size_MHz": 6.17, "highest_NQR_line_MHz": 1.85}}}, "ground_state": {"method": "r²SCAN", "program": "our DFT code", "energy_above_hull_meV_per_atom": 1, "magnetic_order": "none"}, "notes_on_the_results": {"notes": ["At Ir, a coarser mesh of k-points changes the gradient by 21%.", "By Löwdin's projections in our DFT code, Ir's d orbitals hold 8.58 electrons, and dxy + dx²−y² − (dxz + dyz)/2 − dz² is +0.04, with z along the axis of Vzz. These counts move charge from anions to cations, so they compare only between sites with like neighbours, and to about 0.03 electron. A positive imbalance makes Vzz more positive, but uneven p orbitals, which aren't counted, often outweigh it.", "The gradient at Pd1, Pd2 and Pd3 is what is left of large parts that cancel. In our repeats of gradients over 0.3 × 10²¹ V/m² that passed our other checks, our DFT code's and VASP's sizes differed by over a quarter at 3 of 36 sites of Pd.", "The gradient at Ir is less sure than the known error says.", "At Pd1, Pd2, Pd3, Zn1 and Zn2, a coarser mesh of k-points may change the gradient by up to a quarter, or by 0.04 × 10²¹ V/m² where it is small."]}, "run_times": {"this_property": ["Our DFT code, r²SCAN single point with electric field gradients (12 atoms, 1,152 k-points): 1.7 min on 4 vCPUs (Intel Xeon).", "Our DFT code, r²SCAN single point with electric field gradients on a coarser k-mesh as a check (12 atoms, 540 k-points): 53 s on 4 vCPUs (Intel Xeon).", "Our DFT code, r²SCAN single point (12 atoms, 540 k-points): 49 s on 4 vCPUs (AMD EPYC).", "Together these used 14 vCPU-minutes."]}}